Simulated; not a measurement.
{"formula": "Ba3GaSb3", "space_group": "Cmce", "property": "band gap", "method": {"name": "HSE06, without phonons or spin–orbit coupling, but for the values that name the coupling", "program": "dft", "known_error": "In our tests on 27 semiconductors to which it gave under 1 eV, HSE06 missed the measured gap by 0.2 eV on average."}, "notes": ["The change that spin–orbit coupling makes to the gap is from HSE06 made self-consistent with it.", "In our tests on 16 gaps under 4 eV, HSE06 with the coupling was 0.2 eV narrower than measured on average, and it can be 1 eV narrower in an ionic crystal.", "The remaining notes are on the crystal's structure and ground state.", "The ground state's band edges weren't searched for again with spin–orbit coupling, so its gap with that may be too wide. The ground state's two gaps alone don't show whether spin–orbit coupling has inverted the bands."], "structure": {"cell": {"a": 21.174, "b": 7.173, "c": 14.106}, "sites": [["Ba", "8f", 0, 0.192, 0.1448], ["Ba", "16g", 0.1734, 0.1996, 0.8719], ["Ga", "8d", 0.4135, 0, 0], ["Sb", "8f", 0, 0.2018, 0.3975], ["Sb", "16g", 0.1597, 0.2033, 0.6205]], "relaxed_in": "r²SCAN+rVV10", "starting_structure": "a calculated one from the Alexandria database"}, "values": {"band_gap_eV": 0.66, "gap_type": "direct", "valence_top_at": "Γ", "conduction_bottom_at": "Γ", "least_direct_gap_eV": 0.66, "band_gap_with_spin_orbit_eV": 0.46, "least_direct_gap_with_spin_orbit_eV": 0.46}, "ground_state": {"method": "r²SCAN+rVV10", "program": "dft", "energy_above_hull_meV_per_atom": 0, "band_gap_eV": 0.4, "band_gap_with_spin_orbit_eV": 0.24, "magnetic_order": "none"}, "run_times": {"this_property": ["HSE06 single point with band energies, 2 runs (28 atoms): 38 s (6 k-points, bands at 4 k-points) and 93 s (12 k-points, bands at 3 k-points) on 32 vCPUs (Intel Xeon).", "HSE06+SOC single point (28 atoms, 12 k-points): 8.9 min on 32 vCPUs (Intel Xeon).", "HSE06+SOC single point with band energies (28 atoms, 12 k-points, bands at 4 k-points): 17 min on 32 vCPUs (Intel Xeon).", "Together these used 15 vCPU-hours."]}}